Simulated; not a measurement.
{"title": "First ligand exchange, on hydroxylated α-Al₂O₃(0001), with 15.3 bridging OH per nm²: VOCl₃ binds at O–H and loses Cl as HCl", "sort": "first ligand exchange", "process": "Steps of this sort occur in a precursor's half-cycle of atomic layer deposition. These molecules and this surface are one of many combinations that were calculated for comparison, and need not be a working process.", "equation": "O–H* + VOCl₃ → O–VOCl₂* + HCl", "notation": "A star marks what is bound to the surface.", "surface": "hydroxylated α-Al₂O₃(0001), with 15.3 bridging OH per nm²", "molecules": ["VOCl₃, trichlorooxovanadium", "HCl, hydrogen chloride"], "series": [{"series": "on several surfaces: VOCl₃ binds at X–H and loses Cl as HCl", "what_changes": "the surface", "here": "hydroxylated α-Al₂O₃(0001), with 15.3 bridging OH per nm²"}, {"series": "on hydroxylated α-Al₂O₃(0001), with 15.3 bridging OH per nm²: MOCl₃ binds at O–H and loses Cl as HCl", "what_changes": "the central atom M", "here": "V"}, {"series": "on hydroxylated α-Al₂O₃(0001), with 15.3 bridging OH per nm²: VOL₃ binds at O–H and loses L as HL", "what_changes": "the ligand L", "here": "Cl"}, {"series": "on hydroxylated α-Al₂O₃(0001), with 15.3 bridging OH per nm²: a precursor of V binds at O–H and loses Cl as HCl", "what_changes": "the rest of the precursor", "here": "VOCl₃"}], "method": {"slab": "The slab was cut from the bulk crystal, with 4 Al–O₃–Al layers, of which the lowest is held. Each outer Al was replaced by three H. Its back is bare and relaxed. The cell has r²SCAN+rVV10's own lattice constants. For this record DFT relaxed all but the 35 held atoms of the slab's 154 (Al₄₉H₂₁O₈₄), in a periodic cell of 12.58 by 12.58 Å at 120° (1.37 nm²) that is 25 Å high.", "dft": "Plane-wave PAW DFT in our DFT code, with a cutoff of 540 eV (around which the plane waves fade out), the Γ point alone, Gaussian smearing of 0.01 eV and a dipole correction. Each gas is one molecule in a box, at the same cutoff. Structures were converged on r²SCAN+rVV10's own forces, to 0.03 eV/Å unless a doubt says otherwise, by our optimiser, in which a learned potential only chooses the next point. Each energy is then a single point with a search for lower electronic states, magnetic ones included. The values in HSE06-D3(BJ), rev-vdW-DF2, RPBE and ωB97M-V are such single points on r²SCAN+rVV10's structures, and not those methods' own minima or saddles. RPBE has no dispersion term, so can put a state that dispersion binds, as it does a large adsorbed molecule, far too high.", "search": "Paths were searched with the potential PET-MAD (PET-MAD-S 1.6, learned from r²SCAN without spin), with D3(BJ) added. From 28 choices of reacting atoms it relaxed 206 poses with the bonds half made, tried to climb from 32 of them to saddles, and drove the bonds from 20 other starts, and found 10 paths, repeats included. The choices were of these sorts: at an OH bonded to two Al, with that group's own hydrogen; at an OH bonded to two Al, with the proton of a neighbour, an OH bonded to two Al; at an OH bonded to two Al, with that group's own hydrogen, from a start that also touches an OH bonded to two Al. A second learned potential made 157 further searches for saddles and relaxed 200 poses of the adsorbed gas. The path that is given began as the second potential's proposal. 4 of the lowest paths were then tried in DFT. The record gives one that runs downhill from the gas if there is one, and otherwise the lowest, preferring those without side reactions. Each saddle has a negative curvature in DFT, and was followed down on both sides. A lower path, or another reaction altogether, may exist. Any barrier between the gas and the path's start wasn't searched for in DFT.", "zero_point_terms": "They are harmonic, from the vibrations of 13 atoms at and around the reacting bonds, with all the others held. Each is for r²SCAN+rVV10's own states, and needn't suit a method whose value is between others.", "warnings": "The optimiser's points go through the program's interface for dynamics, which can warn of a trajectory's energy whenever the search jumps to an unrelated structure. A real change of electronic state at a given structure shows against its single point, and is then listed as a doubt."}, "known_errors": ["This sort of step missed our check against measurements. Against 4 measured apparent activation energies, of silanes with silica's OH and of water with Al–CH₃, with zero-point terms added, r²SCAN+rVV10 was off by 0.27 eV on average (31% of their mean size), and too low in 2. On the same structures the error was 0.26 eV (30%) in HSE06-D3(BJ), 0.28 eV (33%) in rev-vdW-DF2, 0.48 eV (56%) in RPBE. Of 5 differences over 0.3 eV between those cases, r²SCAN+rVV10 had the right sign in 3, and was off by 0.45 eV (55%) on average. One reference was measured in supercritical CO₂, and one is our slope through two measured rates. No barrier of a metal precursor, or on a nitride, was checked. As a rough test of energies, one molecule's ligand exchanges in r²SCAN+rVV10 released this share of a whole cycle's measured heat, which includes the film's condensation: 72% for Al₂O₃.", "In 97 random steps of this kind, searched with one potential, a second search with twice the tries found a path more than 0.1 eV lower, or one with no barrier, in 16, where barriers averaged 0.9 eV. Three slower ones hadn't ended, and neither search can find a mechanism that wasn't among its routes.", "On our structures, mostly of non-metals, VASP's single points repeated 133 of r²SCAN+rVV10's barriers to 0.008 eV on average (1% of their mean size), and 159 reaction energies to 0.012 eV (1%). A finer k-mesh moved such values by under 0.01 eV on average (under 1%), and by 0.17 eV at most.", "Energies are electronic ones, extrapolated to no smearing, with no zero-point, thermal or entropy terms and no spin–orbit coupling. They hold for this slab and coverage, and the slab's size wasn't varied for this case."], "doubts": ["Some of these results are doubtful; see the notes after them."], "reacting_bonds": {"site_and_mechanism": "at an OH bonded to two Al, with the proton of a neighbour, an OH bonded to two Al", "bonds_to_form": ["H144–Cl157", "V155–O128"], "bonds_to_break": ["O124–H144"], "pairs_that_the_search_drew_together": ["H151–O124"], "bonds_free_to_break_or_stay": ["V155–Cl157", "O128–H151"]}, "outcome": "One saddle was found on the path. The path's largest rise is from the path's end to the products apart.", "values": [{"quantity": "barrier, for a later part of the step", "definition": "The energy of the saddle less that of the path's start.", "eV": {"r²SCAN+rVV10": 0.29, "HSE06-D3(BJ)": 0.31, "rev-vdW-DF2": 0.29, "RPBE": 0.17, "ωB97M-V": 0.32}, "agreement": "The slab's 4 methods with dispersion span 0.03 eV, or 10% of r²SCAN+rVV10's value.", "zero_point_term_to_add_eV": {"r²SCAN+rVV10": -0.06}}, {"quantity": "saddle's energy from the gas, for a later part of the step", "definition": "The energy of the saddle less that of the reactants apart. It's negative where the saddle lies below the gas's level.", "eV": {"r²SCAN+rVV10": -0.69, "HSE06-D3(BJ)": -0.83, "rev-vdW-DF2": -0.58, "RPBE": 0.62, "ωB97M-V": -0.54}, "agreement": "The slab's 4 methods with dispersion agree on the sign, and span 0.29 eV, or 42% of r²SCAN+rVV10's value. RPBE, without dispersion, has the opposite sign to r²SCAN+rVV10.", "zero_point_term_to_add_eV": {"r²SCAN+rVV10": -0.07}}, {"quantity": "reverse barrier, for a part of the step", "definition": "The energy of the saddle less that of the path's end.", "eV": {"r²SCAN+rVV10": 0.29, "HSE06-D3(BJ)": 0.32, "rev-vdW-DF2": 0.29, "RPBE": 0.38, "ωB97M-V": 0.35}, "agreement": "The slab's 4 methods with dispersion span 0.06 eV, or 21% of r²SCAN+rVV10's value.", "zero_point_term_to_add_eV": {"r²SCAN+rVV10": 0.02}}, {"quantity": "largest rise", "definition": "Each method's own largest rise from one state to a later one, between the reactants and the products, among the states that it calculated. In r²SCAN+rVV10 it's from the path's end to the products apart.", "eV": {"r²SCAN+rVV10": 0.62, "HSE06-D3(BJ)": 0.61, "rev-vdW-DF2": 0.57, "RPBE": 0.62, "ωB97M-V": 0.49}, "agreement": "The slab's 4 methods with dispersion span 0.13 eV, or 21% of r²SCAN+rVV10's value.", "zero_point_term_to_add_eV": {"r²SCAN+rVV10": -0.05}}, {"quantity": "reaction energy", "definition": "The energy of the products apart less that of the reactants apart. It's negative where the step releases energy. The surface after was relaxed from this path's end, and may not be in its lowest form.", "eV": {"r²SCAN+rVV10": -0.36, "HSE06-D3(BJ)": -0.54, "rev-vdW-DF2": -0.3, "RPBE": 0.32, "ωB97M-V": -0.41}, "agreement": "The slab's 4 methods with dispersion agree on the sign, and span 0.24 eV, or 67% of r²SCAN+rVV10's value. RPBE, without dispersion, has the opposite sign to r²SCAN+rVV10.", "zero_point_term_to_add_eV": {"r²SCAN+rVV10": -0.14}}, {"quantity": "reaction energy to the lowest product found", "definition": "The same equation's energy, to the lowest product of a separate search over sites and conformers, which a learned potential proposed and DFT relaxed. No path to that product was calculated. This case's series take this value. Its route or site, before it relaxed: at an OH bonded to two Al, with that group's own hydrogen, from a start that also touches an OH bonded to two Al. In it O114 is bonded to H135, Al110, Al100 and V155; O121 is bonded to V155, Al107 and Al100; V155 is bonded to O156, O121, O114, Cl159, Cl158 and O128.", "eV": {"r²SCAN+rVV10": -0.98, "HSE06-D3(BJ)": -1.13, "rev-vdW-DF2": -0.84, "RPBE": 0.09, "ωB97M-V": -1.0}, "agreement": "The slab's 4 methods with dispersion agree on the sign, and span 0.29 eV, or 30% of r²SCAN+rVV10's value. RPBE, without dispersion, has the opposite sign to r²SCAN+rVV10."}, {"quantity": "reaction energy before anything leaves", "definition": "The energy of the path's end less that of the reactants apart.", "eV": {"r²SCAN+rVV10": -0.98, "HSE06-D3(BJ)": -1.15, "rev-vdW-DF2": -0.87, "RPBE": 0.23, "ωB97M-V": -0.9}, "agreement": "The slab's 4 methods with dispersion agree on the sign, and span 0.28 eV, or 29% of r²SCAN+rVV10's value. RPBE, without dispersion, has the opposite sign to r²SCAN+rVV10.", "zero_point_term_to_add_eV": {"r²SCAN+rVV10": -0.09}}, {"quantity": "desorption energy of what leaves", "definition": "The energy of the products apart less that of the path's end. It includes the surface's relaxation afterwards, and no barrier to it was searched for.", "eV": {"r²SCAN+rVV10": 0.62, "HSE06-D3(BJ)": 0.61, "rev-vdW-DF2": 0.57, "RPBE": 0.08, "ωB97M-V": 0.49}, "agreement": "The slab's 4 methods with dispersion agree on the sign, and span 0.13 eV, or 21% of r²SCAN+rVV10's value. RPBE, without dispersion, has the same sign as r²SCAN+rVV10.", "zero_point_term_to_add_eV": {"r²SCAN+rVV10": -0.05}}], "rate_constants": {"about": "log₁₀ of rates in s⁻¹ over one saddle at one site, by harmonic transition-state theory. Each takes its method's energies, and r²SCAN+rVV10's quantum vibrations of the atoms that the zero-point terms cover, with those under 50 cm⁻¹ raised to that. The spread is that of the methods with dispersion. It isn't the whole error, since tunnelling, other paths, anharmonic motion and the other atoms' entropy are left out. None is given where a barrier is too low for the theory, or from a molecule that the method binds by under 3kT. They haven't been checked against measurements, and aren't rates of growth or etching.", "tables": [{"of": "From the gas over the saddle. It's for a free site and an ideal gas at 1 Torr, and holds while adsorbed molecules mostly desorb again. None is given where they would mostly fill the site. That saddle is only a later part's, and an earlier one may lie higher. The products lie above this saddle, so the whole step can be far slower.", "rates": [{"celsius": 400, "log10_per_second": {"r²SCAN+rVV10": null, "HSE06-D3(BJ)": null, "rev-vdW-DF2": null, "RPBE": -4.3, "ωB97M-V": 4.4}}]}, {"of": "From the path's start over the saddle. The molecule can desorb instead, so this doesn't rank gases by how readily they react. That saddle is only a later part's, and an earlier one may lie higher. The products lie above this saddle, so the whole step can be far slower.", "rates": [{"celsius": 100, "log10_per_second": {"r²SCAN+rVV10": 9.8, "HSE06-D3(BJ)": 9.4, "rev-vdW-DF2": 9.7, "RPBE": null, "ωB97M-V": 9.3}, "spread_in_decades": 0.5}, {"celsius": 200, "log10_per_second": {"r²SCAN+rVV10": 10.4, "HSE06-D3(BJ)": 10.2, "rev-vdW-DF2": 10.4, "RPBE": null, "ωB97M-V": 10.1}, "spread_in_decades": 0.3}, {"celsius": 300, "log10_per_second": {"r²SCAN+rVV10": 10.9, "HSE06-D3(BJ)": 10.6, "rev-vdW-DF2": 10.9, "RPBE": null, "ωB97M-V": 10.6}, "spread_in_decades": 0.3}, {"celsius": 400, "log10_per_second": {"r²SCAN+rVV10": 11.2, "HSE06-D3(BJ)": 11.0, "rev-vdW-DF2": 11.2, "RPBE": null, "ωB97M-V": 10.9}, "spread_in_decades": 0.3}]}, {"of": "Backwards from the path's end over the saddle. The molecule can desorb instead, so this doesn't rank gases by how readily they react. That saddle is only a later part's, and an earlier one may lie higher.", "rates": [{"celsius": 100, "log10_per_second": {"r²SCAN+rVV10": 7.7, "HSE06-D3(BJ)": 7.2, "rev-vdW-DF2": 7.7, "RPBE": null, "ωB97M-V": 6.8}, "spread_in_decades": 0.9}, {"celsius": 200, "log10_per_second": {"r²SCAN+rVV10": 8.5, "HSE06-D3(BJ)": 8.2, "rev-vdW-DF2": 8.5, "RPBE": null, "ωB97M-V": 7.9}, "spread_in_decades": 0.6}, {"celsius": 300, "log10_per_second": {"r²SCAN+rVV10": 9.1, "HSE06-D3(BJ)": 8.8, "rev-vdW-DF2": 9.1, "RPBE": null, "ωB97M-V": 8.5}, "spread_in_decades": 0.6}, {"celsius": 400, "log10_per_second": {"r²SCAN+rVV10": 9.5, "HSE06-D3(BJ)": 9.2, "rev-vdW-DF2": 9.5, "RPBE": null, "ωB97M-V": 9.0}, "spread_in_decades": 0.5}]}]}, "states": {"about": "All of these are r²SCAN+rVV10's, unless a key names another method. An atom's number is its place in the cell, and a bonded neighbour is any atom within about 1.3 times the sum of the covalent radii, which at a saddle can be a mere contact. Energies count from the surface before the step, with any arriving gas far away. An imaginary wavenumber is from DFT's curvature along a direction that the optimiser's model gave, so its size is a lower limit. Stiff vibrations are the harmonic ones above 1300 cm⁻¹, of the atoms around the reacting bonds alone. A slab's gap and edges are those of the whole thin slab at its k-points, surface states and underside included, so they aren't the material's own. Where a molecule has no bound empty level, its LUMO is a state of its box. The dipole is the whole cell's, and is positive where its positive end is on top.", "in_order": [{"state": "the surface before the step", "is": "a minimum", "lengths_Å": {"O124–H144": 0.96, "H151–O124": 2.08, "O128–H151": 0.97}, "stiff_vibrations_per_cm": [3614, 3893], "bonded_neighbours_Å": {"O124": "H144 0.96, Al110 1.82, Al103 1.93", "O128": "H151 0.97, Al109 1.82, Al100 1.93", "H144": "O124 0.96", "H151": "O128 0.97"}, "bader_charges_e": {"O124": -1.44, "O128": -1.5, "H144": 0.57, "H151": 0.62}, "gap_eV": {"r²SCAN+rVV10": 5.0, "HSE06-D3(BJ)": 5.69}, "band_edges_from_the_vacuum_eV": {"r²SCAN+rVV10": {"highest_filled": -5.57, "lowest_empty": -0.57}, "HSE06-D3(BJ)": {"highest_filled": -6.32, "lowest_empty": -0.63}}, "dipole_e_Å": 0.84}, {"state": "the arriving gas", "is": "a molecule of VOCl₃", "lengths_Å": {"V155–Cl157": 2.14}, "bonded_neighbours_Å": {"V155": "O156 1.56, Cl159 2.14, Cl157 2.14, Cl158 2.14", "Cl157": "V155 2.14"}, "bader_charges_e": {"V155": 2.02, "Cl157": -0.45}, "homo_lumo_gap_eV": {"r²SCAN+rVV10": 3.47, "HSE06-D3(BJ)": 4.54}}, {"state": "the path's start", "is": "a minimum", "energy_eV": -0.97, "lengths_Å": {"H144–Cl157": 1.95, "V155–O128": 1.7, "O124–H144": 1.0, "H151–O124": 1.02, "V155–Cl157": 2.37, "O128–H151": 2.39}, "stiff_vibrations_per_cm": [1677, 2680, 3099], "bonded_neighbours_Å": {"O124": "H144 1.00, H151 1.02, Al110 1.94, Al103 2.06", "O128": "V155 1.70, Al109 1.92, Al100 2.36", "H144": "O124 1.00", "H151": "O124 1.02", "V155": "O156 1.61, O128 1.70, Cl159 2.27, Cl157 2.37, Cl158 2.42", "Cl157": "V155 2.37"}, "bader_charges_e": {"O124": -1.41, "O128": -1.18, "H144": 0.63, "H151": 0.66, "V155": 2.13, "Cl157": -0.6, "sum over the atoms from the gas": -0.5}, "gap_eV": {"r²SCAN+rVV10": 2.38, "HSE06-D3(BJ)": 3.49}, "dipole_e_Å": -0.58, "other_bonds_since_the_reactants": "Al100–O128 parted"}, {"state": "the saddle", "is": "a saddle", "energy_eV": -0.69, "lengths_Å": {"H144–Cl157": 1.63, "V155–O128": 1.7, "O124–H144": 1.12, "H151–O124": 0.99, "V155–Cl157": 3.11, "O128–H151": 2.37}, "angles_deg": {"O124–H144–Cl157": 169, "V155–Cl157–H144": 80, "Cl157–V155–O128": 103, "H151–O128–V155": 101}, "imaginary_wavenumber_per_cm": 110, "stiff_vibrations_per_cm": [1464, 1664, 3222], "bonded_neighbours_Å": {"O124": "H151 0.99, H144 1.12, Al110 1.89, Al103 2.01", "O128": "V155 1.70, Al109 1.93, Al100 2.35", "H144": "O124 1.12, Cl157 1.63", "H151": "O124 0.99", "V155": "O156 1.59, O128 1.70, Cl159 2.21, Cl158 2.24", "Cl157": "H144 1.63"}, "bader_charges_e": {"O124": -1.42, "O128": -1.18, "H144": 0.58, "H151": 0.65, "V155": 2.11, "Cl157": -0.66}, "gap_eV": {"r²SCAN+rVV10": 1.82, "HSE06-D3(BJ)": 2.86}, "dipole_e_Å": -0.51, "other_bonds_since_the_reactants": "Al100–O128 parted"}, {"state": "the path's end", "is": "a minimum", "energy_eV": -0.98, "lengths_Å": {"H144–Cl157": 1.4, "V155–O128": 1.69, "O124–H144": 1.46, "H151–O124": 0.98, "V155–Cl157": 4.11, "O128–H151": 2.39}, "stiff_vibrations_per_cm": [1581, 3496], "bonded_neighbours_Å": {"O124": "H151 0.98, Al110 1.85, Al103 1.97", "O128": "V155 1.69, Al109 1.92, Al100 2.33", "H144": "Cl157 1.40", "H151": "O124 0.98", "V155": "O156 1.58, O128 1.69, Cl158 2.18, Cl159 2.18", "Cl157": "H144 1.40"}, "bader_charges_e": {"O124": -1.44, "O128": -1.16, "H144": 0.47, "H151": 0.63, "V155": 2.1, "Cl157": -0.55}, "gap_eV": {"r²SCAN+rVV10": 2.13, "HSE06-D3(BJ)": 3.35}, "dipole_e_Å": -0.19, "other_bonds_since_the_reactants": "Al100–O128 parted"}, {"state": "the surface after the step", "is": "a minimum", "lengths_Å": {"V155–O128": 1.68, "H151–O124": 0.97, "O128–H151": 2.39}, "stiff_vibrations_per_cm": [3667], "bonded_neighbours_Å": {"O124": "H151 0.97, Al110 1.80, Al103 1.90", "O128": "V155 1.68, Al109 1.93, Al100 2.38", "H151": "O124 0.97", "V155": "O156 1.59, O128 1.68, Cl159 2.18, Cl158 2.19"}, "bader_charges_e": {"O124": -1.49, "O128": -1.14, "H151": 0.61, "V155": 2.1}, "gap_eV": {"r²SCAN+rVV10": 1.98, "HSE06-D3(BJ)": 3.2}, "band_edges_from_the_vacuum_eV": {"r²SCAN+rVV10": {"highest_filled": -6.45, "lowest_empty": -4.47}, "HSE06-D3(BJ)": {"highest_filled": -7.21, "lowest_empty": -4.01}}, "dipole_e_Å": 0.17, "other_bonds_since_the_reactants": "Al100–O128 parted"}, {"state": "the leaving gas", "is": "a molecule of HCl", "lengths_Å": {"H144–Cl157": 1.28}, "stiff_vibrations_per_cm": [2972], "bonded_neighbours_Å": {"H144": "Cl157 1.28", "Cl157": "H144 1.28"}, "bader_charges_e": {"H144": 0.29, "Cl157": -0.29}, "homo_lumo_gap_eV": {"r²SCAN+rVV10": 7.77, "HSE06-D3(BJ)": 8.29}}]}, "structures": {"about": "Positions in Å of the reacting groups and the atoms that hold them, with the vacuum along +z. The slab is periodic in its plane, so two bonded atoms may be printed a cell apart. The minima and saddles are r²SCAN+rVV10's.", "the path's start": "Al100 1.70 5.19 11.35; Al103 5.46 8.34 11.32; Al109 3.59 3.09 11.75; Al110 2.67 7.76 11.68; O124 4.29 7.20 12.58; O128 3.22 4.49 13.01; H144 4.26 7.34 13.57; H151 4.73 6.28 12.51; V155 3.12 4.61 14.71; O156 1.62 5.12 14.97; Cl157 3.83 6.77 15.39; Cl158 5.39 4.08 15.37; Cl159 2.69 2.54 15.53", "the saddle": "Al100 1.71 5.20 11.34; Al103 5.44 8.33 11.34; Al109 3.59 3.09 11.75; Al110 2.68 7.77 11.69; O124 4.27 7.25 12.56; O128 3.21 4.49 13.01; H144 4.37 7.42 13.66; H151 4.63 6.33 12.49; V155 3.19 4.59 14.71; O156 2.07 5.64 15.10; Cl157 4.50 7.35 15.28; Cl158 5.20 4.11 15.58; Cl159 2.22 2.75 15.45", "the path's end": "Al100 1.71 5.21 11.34; Al103 5.42 8.32 11.39; Al109 3.59 3.08 11.73; Al110 2.70 7.78 11.72; O124 4.25 7.33 12.63; O128 3.20 4.48 12.98; H144 4.42 7.78 14.01; H151 4.57 6.41 12.63; V155 3.16 4.51 14.67; O156 2.33 5.79 15.07; Cl157 4.62 8.30 15.29; Cl158 5.15 4.54 15.56; Cl159 2.11 2.80 15.52"}, "notes_on_the_results": {"doubts": ["At the path's start O128–H151 parted already. No saddle was located for that, and one may lie higher.", "This path's product lies 0.6 eV above the lowest that was found in r²SCAN+rVV10, so the rise to it is this path's alone, and the step's may be far lower."]}, "run_times": ["search for the step's paths with the learned potential PET-MAD and D3(BJ) (159 atoms): 10,820 s on 16 vCPUs (AMD EPYC).", "first guesses at the step's saddles with the learned potential PET-MAD and D3(BJ) (159 atoms): 541 s on 16 vCPUs (AMD EPYC).", "searches for saddles and their ends with a learned potential, and not DFT, 3 runs (159 atoms): 37 to 564 s each on one shared H100.", "turning groups about their bonds, with no energies: 3 s on 4 vCPUs (AMD EPYC).", "relaxations with a learned potential, and not DFT, 2 runs (157 to 159 atoms): 33 to 34 s each on one shared H100.", "checks of the proposed structures with the learned potential PET-MAD and D3(BJ), 2 runs (159 atoms): 41 to 503 s each on 8 vCPUs (AMD EPYC, Intel Xeon).", "r²SCAN+rVV10 relaxation in our DFT code, with the learned potential PET-MAD choosing the steps, 10 runs (154 to 159 atoms): 34 to 151 s each on 16 vCPUs (AMD EPYC, Intel Xeon).", "r²SCAN+rVV10 single point in our DFT code, with a search for lower electronic states, 13 runs (154 to 159 atoms): 48 to 279 s each on 16 vCPUs (AMD EPYC, Intel Xeon).", "r²SCAN+rVV10 relaxation of a molecule in our DFT code, with the learned potential PET-MAD choosing the steps, 2 runs (2 to 5 atoms): 21 to 80 s each on 8 vCPUs (AMD EPYC, Intel Xeon).", "r²SCAN+rVV10 single point of a molecule in our DFT code, with a search for lower electronic states, 2 runs (2 to 5 atoms): 32 to 38 s each on 8 vCPUs (AMD EPYC, AMD EPYC 9755).", "r²SCAN+rVV10 search for saddles and their ends in our DFT code, with the learned potential PET-MAD choosing the steps, 3 runs (159 atoms): 391 to 946 s each on 16 vCPUs (AMD EPYC).", "search for the lowest product with the learned potential PET-MAD and D3(BJ) (159 atoms): 927 s on 16 vCPUs (AMD EPYC).", "rev-vdW-DF2 single point in our DFT code, with a search for lower electronic states, 2 runs (154 to 157 atoms): 30 to 95 s each on 16 vCPUs (AMD EPYC, Intel Xeon).", "RPBE single point in our DFT code, with a search for lower electronic states, 2 runs (154 to 157 atoms): 27 to 40 s each on 16 vCPUs (AMD EPYC).", "HSE06-D3(BJ) single point in our DFT code, with a search for lower electronic states, 2 runs (154 to 157 atoms): 17 to 18 s each on one H100.", "ωB97M-V single point in our DFT code, with a search for lower electronic states (157 atoms): 29 s on one H100.", "rev-vdW-DF2 single point of a molecule in our DFT code, with a search for lower electronic states, 2 runs (2 to 5 atoms): 16 to 19 s each on 8 vCPUs (AMD EPYC).", "RPBE single point of a molecule in our DFT code, with a search for lower electronic states, 2 runs (2 to 5 atoms): 9 to 12 s each on 8 vCPUs (AMD EPYC).", "HSE06-D3(BJ) single point of a molecule in our DFT code, with a search for lower electronic states, 2 runs (2 to 5 atoms): 15 to 84 s each on 8 vCPUs (AMD EPYC, Intel Xeon).", "ωB97M-V single point of a molecule in our DFT code, with a search for lower electronic states, 2 runs (2 to 5 atoms): 38 to 109 s each on 8 vCPUs (AMD EPYC).", "ωB97M-V single point in our DFT code, with a search for lower electronic states (154 atoms): 21 s on one H200.", "rev-vdW-DF2 single points on 4 structures in our DFT code, with a search for lower electronic states (159 atoms): 460 s on 16 vCPUs (Intel Xeon).", "RPBE single points on 4 structures in our DFT code, with a search for lower electronic states (159 atoms): 248 s on 16 vCPUs (Intel Xeon).", "HSE06-D3(BJ) single points on 4 structures in our DFT code, with a search for lower electronic states (159 atoms): 57 s on one H100.", "ωB97M-V single points on 4 structures in our DFT code, with a search for lower electronic states (159 atoms): 132 s on one H100.", "r²SCAN+rVV10 force constants by finite differences in our DFT code, 5 runs (154 to 159 atoms): 337 to 2,480 s each on 16 vCPUs (AMD EPYC, Intel Xeon).", "r²SCAN+rVV10 force constants by finite differences in our DFT code, 2 runs (2 to 5 atoms): 30 to 197 s each on 8 vCPUs (AMD EPYC 9755, Intel Xeon)."]}